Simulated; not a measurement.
{"formula": "Sr4Mg3Ag", "space_group": "P4/mmm", "property": "surface energy and work function", "of": {"face": "(1 0 0)", "terminations": ["4 Sr, with Mg3Ag at 2.05 Å beneath it as cut", "Mg3Ag, with 4 Sr at 2.05 Å beneath it as cut"]}, "method": {"name": "r²SCAN on a slab", "program": "dft", "known_error": "In our r²SCAN tests, work functions were 0.2 eV too low on average and up to 0.7 (37 faces of 16 crystals), and five elements' mean surface energies within 21% of measurement; compounds' are untested."}, "notes": ["The surface stress is rough: in our test on one face of a metal, it went from 0.8 to 1.9 N/m with the mesh and the thickness.", "The cut breaks 17.6 Sr–Mg (3.59 to 3.63 Å), 5.9 Sr–Ag (3.45 Å) and 5.9 Sr–Sr (4.10 Å) bonds per nm², for the two new faces together.", "The slab's two sides differ, so its energy and stress are their means, and any pair of numbers is in the order of the terminations.", "The slab is bare and stoichiometric. A learned potential (PET-OMat) chose its cut and starting positions, from which r²SCAN relaxed it, with its middle held. A reconstruction may have been missed, and no other thickness was tried."], "structure": {"cell": {"a": 4.098, "c": 16.629}, "sites": [["Sr", "2g", 0, 0, 0.1291], ["Sr", "2g", 0, 0, 0.3879], ["Mg", "1c", 0.5, 0.5, 0], ["Mg", "2h", 0.5, 0.5, 0.2564], ["Ag", "1d", 0.5, 0.5, 0.5]], "relaxed_in": "r²SCAN", "starting_structure": "a calculated one from the Alexandria database", "slab": {"atoms": 24, "thickness_A": 12.3, "surface_cell": {"a": 4.1, "b": 16.63, "gamma": 90.0}}}, "values": {"mean_surface_energy_J_per_m2": 0.62, "work_function_eV": [2.76, 3.37], "mean_tensile_surface_stress_averaged_over_directions_N_per_m": 0.4, "outer_atoms_move_out_from_slab_middle_A": [{"Sr": {"least": -0.13, "greatest": 0.06}}, {"Mg": {"least": 0.09, "greatest": 0.23}, "Ag": -0.57}]}, "ground_state": {"method": "r²SCAN", "program": "dft", "energy_above_hull_meV_per_atom": 57, "magnetic_order": "none"}, "notes_on_the_results": {"notes": ["Another cut of this face gives 0.68 J/m²."]}, "run_times": {"this_property": ["The learned potential PET-OMat, first guess at the structure, which DFT may not use (8 atoms): 8 s on 4 vCPUs (AMD EPYC).", "The learned potential PET-OMat, screening and relaxations of candidate slabs, 3 runs (at most 112 atoms): from 36 s (1 face) to 3.5 min (15 faces) on 16 vCPUs, summing to 4.7 min.", "r²SCAN relaxation in a fixed cell, 4 runs (cell with vacuum): from 74 s (16 atoms, 45 k-points, 4 steps) to 8.6 min (24 atoms, 27 k-points, 9 steps) on 16 vCPUs, summing to 19 min.", "r²SCAN relaxation in a fixed cell, 2 runs (8 atoms, 81 k-points, cell with vacuum, 3 steps): 66 to 74 s each on 4 vCPUs.", "r²SCAN single point, 7 runs: from 25 s (8 atoms, 896 k-points) to 1.8 min (24 atoms, 56 k-points, cell with vacuum) on 16 vCPUs, summing to 7.3 min.", "r²SCAN single point, 3 runs (8 atoms): from 41 s (784 k-points) to 48 s (196 k-points, cell with vacuum) on 4 vCPUs (Intel Xeon), summing to 2.2 min.", "Together these used 8.6 vCPU-hours.", "These runs were for 6 cuts of its faces together."]}}